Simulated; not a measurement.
{"formula": "Mg2Ir5BeB2", "space_group": "P4/mbm", "property": "Mössbauer parameters", "of": {"nucleus": "193Ir"}, "method": {"name": "r²SCAN", "program": "dft", "known_error": "These runs use's own PAW data, which differ from the ground state's."}, "notes": ["Spin–orbit coupling is left out, which can move the gradients at and beside Ir. In our tests it moved some heavy elements' by next to nothing, and Bi's in Bi₂Se₃ by over half.", "Where the asymmetry is near 1, the signs and Vzz's axis say little."], "caution": "Some of these results are doubtful; see the notes after them.", "structure": {"cell": {"a": 9.21, "c": 2.879}, "sites": [["Mg", "4g", 0.1758, 0.6758, 0], ["Ir", "2c", 0, 0.5, 0.5], ["Ir", "8j", 0.0699, 0.2064, 0.5], ["Be", "2a", 0, 0, 0], ["B", "4g", 0.37, 0.87, 0]], "relaxed_in": "r²SCAN", "starting_structure": "a calculated one from the Materials Project"}, "values": {"sites": {"Ir1": {"isomer_shift_mm_per_s": -0.1, "quadrupole_splitting_mm_per_s": -1.68, "Vzz_1e21_V_per_m2": -9.7, "asymmetry": 0.87, "Vzz_axis": "at right angles to c"}, "Ir2": {"isomer_shift_mm_per_s": -0.27, "quadrupole_splitting_mm_per_s": 0.98, "Vzz_1e21_V_per_m2": 6.34, "asymmetry": 0.18, "Vzz_axis": "at right angles to c"}}, "mean_isomer_shift_mm_per_s": -0.24}, "ground_state": {"method": "r²SCAN", "program": "dft", "energy_above_hull_meV_per_atom": 0, "magnetic_order": "none"}, "notes_on_the_results": {"notes": ["The parameters are for atoms at rest. Velocities are for the γ ray of 73 keV. The splitting has the sign of eQVzz, for the ground level's tabulated quadrupole moment Q of +751 mb (Stone, IAEA, INDC(NDS)-0833, 2021). A site's number counts its element's sites in the structure's order.", "At Ir1, a coarser mesh of k-points changes the quadrupole splitting by 0.08 mm/s.", "At Ir2, a coarser mesh of k-points changes the quadrupole splitting by 0.06 mm/s.", "By Löwdin's projections in the DFT code, Ir1's d orbitals hold 8.09 electrons, and dxy + dx²−y² − (dxz + dyz)/2 − dz² is +0.30, with z along the axis of Vzz; Ir2's d orbitals hold 8.08 electrons, and dxy + dx²−y² − (dxz + dyz)/2 − dz² is −0.24, with z along the axis of Vzz. These counts move charge from anions to cations, so they compare only between sites with like neighbours, and to about 0.03 electron. A positive imbalance makes Vzz more positive, but uneven p orbitals, which aren't counted, often outweigh it.", "The isomer shift is against Ir metal, from the density at the nucleus by a straight line that is fitted to the measured shifts of 7 sites. So few sites make the known error itself unsure, and five of them are complex ions, which we calculated in salts of our own choice."]}, "run_times": {"this_property": ["r²SCAN single point with electric field gradients (20 atoms, 750 k-points): 2.8 min on 4 vCPUs (Intel Xeon).", "r²SCAN single point with electric field gradients on a coarser k-mesh as a check (20 atoms, 352 k-points): 80 s on 4 vCPUs (Intel Xeon).", "r²SCAN single point (20 atoms, 352 k-points): 18 s on 16 vCPUs (AMD EPYC).", "Together these used 21 vCPU-minutes."]}}